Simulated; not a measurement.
{"formula": "TlSrAlF6", "space_group": "Imma", "property": "refractive index and optical absorption", "method": {"name": "r²SCAN by independent particles, moved to HSE06's gap, without excitons, local fields, phonons or spin–orbit coupling", "program": "dft", "known_error": "In our tests on 54 crystals with direct gaps over 1.2 eV, it missed the refractive index measured below the gap by 3% on average, while Abbe numbers were about a quarter too high, and absorption near the edge was often only half the measured."}, "notes": ["If p, d or f levels of Tl form a band edge, spin–orbit coupling mixes them, which can shrink the spread between polarisations.", "The onsets share the error of HSE06's gap. In our tests on ten halides of Tl or Pb, HSE06 without spin–orbit coupling missed the measured gap by 0.3 eV on average, either way.", "In our tests on five halides of Tl or Pb, HSE06's gap with the coupling was 0.4 to 1.0 eV narrower than the measured one.", "Coordinates of k are in the reciprocal axes of the conventional cell.", "The remaining notes are on the crystal's structure and ground state.", "Without spin–orbit coupling, the gap in r²SCAN of a halide of Tl or Pb is typically about 10% too narrow.", "With spin–orbit coupling a gap in r²SCAN is usually too narrow, so it needn't be nearer the real one than the gap without."], "caution": "Some of these results are doubtful; see the notes after them.", "values": {"refractive_index_at_long_wavelengths": 1.55, "electronic_permittivity": 2.41, "refractive_index_at_589_nm": 1.57, "refractive_index_at_589_nm_by_polarisation": {"along a": 1.57, "along b": 1.56, "along c": 1.57}, "birefringence_at_long_wavelengths": 0.008, "birefringence_at_589_nm": 0.01, "abbe_number": 50, "onset_of_direct_absorption_at_1_per_μm_eV": 6.61, "onset_above_band_gap_eV": 0.15, "onset_of_direct_absorption_at_10_per_μm_eV": 6.71, "direct_absorption_at_589_nm_per_μm": 0, "efficiency_of_an_ideal_solar_cell_0.5_μm_thick_by_direct_absorption_percent": 0.0}, "structure": {"cell": {"a": 7.208, "b": 8.038, "c": 9.798}, "sites": [["Tl", "4e", 0, 0.25, 0.594], ["Sr", "4a", 0, 0, 0], ["Al", "4c", 0.25, 0.25, 0.25], ["F", "4e", 0, 0.25, 0.2002], ["F", "4e", 0, 0.25, 0.8734], ["F", "16j", 0.2158, 0.0932, 0.3764]], "relaxed_in": "r²SCAN", "starting_structure": "a calculated one from the Alexandria database"}, "ground_state": {"method": "r²SCAN", "program": "dft", "energy_above_hull_meV_per_atom": 30, "magnetic_order": "none"}, "notes_on_the_results": {"notes": ["Every transition is moved up by 0.78 eV, which makes the least direct gap 6.61 eV, as in HSE06. The band gap in HSE06 is 6.46 eV, and without phonons nothing is absorbed between the two.", "The transition across r²SCAN's least direct gap, at a point near k = (0.53, 0, 0.39), is allowed: its Kane energy 2|p|²/m is 1.09 eV, as a mean over polarisations (1.8 along a, 0.00 along b and 1.5 along c). Another strong transition lies only 0.07 eV higher, and isn't counted.", "Some polarisation reaches 1 per μm at 6.61 eV, and at 6.73 eV all of them do, a spread of 0.12 eV. By axis, it is first reached at 6.61 eV along a, 6.73 eV along b and 6.61 eV along c.", "Up to 14 eV, the mean ε₂, smoothed by 0.1 eV, has peaks of 2.8 at 7.5 eV, 3.0 at 9.0 eV and 1.2 at 11.9 eV.", "Spin–orbit coupling, which is left out, narrows the least direct gap by 0.25 eV, and may move the onsets by as much."]}, "run_times": {"this_property": ["HSE06 single point with band energies (18 atoms, 3×3×3 k-mesh, bands at 7 k-points): 39 s on 16 vCPUs (Intel Xeon).", "r²SCAN single point with independent-particle optics (18 atoms, 4×4×4 k-mesh, 141 bands, k·p interpolation between the k-points): 1.7 min on 4 vCPUs (Intel Xeon).", "r²SCAN single point with independent-particle optics (18 atoms, 4×4×4 k-mesh, 1 k-point for the optics, 50 empty bands): 29 s on 4 vCPUs (Intel Xeon).", "Together these used 19 vCPU-minutes."]}}